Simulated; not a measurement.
{"formula": "Ag2InBS4", "space_group": "I-4", "property": "point defect", "of": {"defect": "S on B's site"}, "method": {"name": "r²SCAN supercell at one k-point, searched from several starting structures in PBEsol, corrected for its size, and set against HSE06's band edges", "program": "VASP 6.6.1, with our DFT code for the band edges and the permittivity, and pydefect 0.10.1 for the correction"}, "notes": ["Charges from +3 to −3 were calculated, in a supercell of 48 atoms whose images lie 10.3 Å apart. There, at one mean-value k-point, away from Γ, VASP relaxed 23 defect structures with PBEsol, and then, with r²SCAN, the best at each charge that the defect held. A relaxation stops, often at its first step in the second functional, once it is predicted to gain under 4 meV more in the first or 8 meV in the second, and that gain is counted. One that runs out of steps may have up to 50 meV left. The size correction (after Kumagai and Oba) uses a static permittivity of 9.6 to 10.1 by axis.", "Only the nearest neighbours are listed, so longer bonds may be left out.", "The remaining notes are on the crystal's structure and ground state.", "r²SCAN puts Cu's and Ag's filled d levels too high, so such a compound's gap is typically 0.6 to 1.1 eV too narrow, and can close."], "caution": "Some of these results are doubtful; see the notes after them.", "values": {"stable_charges": null, "transition_levels": null, "formation_energy_with_fermi_level_at_valence_band_top_eV": null, "formation_energy_with_fermi_level_in_mid_gap_eV": null}, "structure": {"cell": {"a": 5.657, "c": 10.108}, "sites": [["Ag", "2a", 0, 0, 0], ["Ag", "2c", 0, 0.5, 0.25], ["In", "2b", 0, 0, 0.5], ["B", "2d", 0, 0.5, 0.75], ["S", "8g", 0.1993, 0.2954, 0.6437]], "relaxed_in": "r²SCAN", "starting_structure": "a calculated one, made by putting other elements into a structure from the Materials Project or the Crystallography Open Database and relaxing it with the learned potential PET-OMat"}, "ground_state": {"method": "r²SCAN", "program": "our DFT code", "energy_above_hull_meV_per_atom": 23, "magnetic_order": "none"}, "notes_on_the_results": {"notes": ["The band edges are HSE06's, by our DFT code, 2.1 eV apart. Aligned by the mean electrostatic potential, HSE06's valence-band top lies 0.50 eV below r²SCAN's, and its conduction-band bottom 0.19 eV above r²SCAN's, whose gap is 1.46 eV with the supercell's settings. Unless it is said below, a deep level stays put while those edges move, so its depth changes by that edge's shift.", "The defect's levels aren't settled, since at a charge of −3 the whole cell rearranged. Started from the same rearrangement, the perfect supercell gains nothing that matters in PBEsol, so the rearrangement is the defect's own, and reaches too far for this cell.", "The study goes on without counting those runs of the defect, so none of the numbers below is settled. That leaves no calculated state at a charge of −3, though one there may be stable. It may lie far lower, so any formation energy below may be far too high, and any charge beyond those that were calculated is a guess. As the Fermi level rises through the gap, the defect's charge goes from +1 to 0, then −1, then −2. (+1/0) lies 0.69 eV above the valence-band top and 1.46 eV below the conduction-band bottom. (0/−1) lies 1.10 eV above the valence-band top and 1.05 eV below the conduction-band bottom. (−1/−2) lies 1.82 eV above the valence-band top and 0.33 eV below the conduction-band bottom.", "At a charge of +1, it has 4 S at 2.09 to 2.53 Å, where B had 4 S at 1.94 Å. At a charge of 0, with one unpaired electron and 52% of the atoms' spin on two S, it has 3 S at 2.10 to 2.53 Å, where B had 4 S at 1.94 Å (of which 1 S is now 2.83 Å away), and lies 0.8 Å off the site, and 2 S atoms have moved 0.6 to 0.7 Å away from the defect's site. At a charge of −1, it has 3 S at 2.11 to 2.47 Å, where B had 4 S at 1.94 Å (of which 1 S is now 3.09 Å away), and lies 0.9 Å off the site, and one Ag atom has moved 0.8 Å away from the defect's site. At a charge of −2, with one unpaired electron and 56% of the atoms' spin on two S, it has 2 S at 2.17 to 2.51 Å, where B had 4 S at 1.94 Å (of which 2 S are now 3.02 to 3.17 Å away), and lies 1.4 Å off the site, and one Ag atom has moved 1.0 Å away from the defect's site.", "Formation energy, not settled: 2.91 eV with the Fermi level in mid-gap (2.22 eV at the valence-band top and 1.53 eV at the conduction-band bottom), under the conditions of growth that favour the defect most, with chemical potentials, counted from the elements at 0 K, of −0.18 eV for S and −1.01 eV for B, in equilibrium with solid AgBS₂ (structure by analogy), solid BS₂ and solid Ag₃BS₃ (structure by analogy). Under the conditions that favour it least, it costs 0.77 eV more. These energies put the crystal 23 meV per atom above its competing phases of other formulas, which is within the functional's error, so it is taken as level with them, which narrows the chemical potentials' range or fixes them.", "At a charge of −1 the defect can capture a hole from the valence-band top, which frees 1.10 eV. Its luminescence isn't settled, since its levels aren't, so these numbers are only for information. The atoms then move, by 14.6 amu^½ Å in mass-weighted distance, and give 0.34 eV to phonons, so the emission peaks at 0.76 eV. Of that relaxation, 0.08 eV is the correction for the cell's size, mostly for the ions' polarisation beyond it. The motion and its forces are only those within the cell. By the forces that set off that motion, the phonons' mean energy is 20 meV, and so the Huang–Rhys factor is 17. That makes the band 0.19 eV wide at half its height in the cold, and 0.32 eV at 300 K. The two states' parabolas cross 0.43 eV up, which is the classical barrier to capture without light. Any error in HSE06's gap passes into these energies.", "At a charge of −3 at least one starting structure didn't settle, or rearranged the whole cell, and is left out.", "These further numbers aren't settled. A state at a charge of −3 isn't counted, since the whole cell rearranged. If it is counted, then by r²SCAN's own states, at +1, 0, −1, −2 and −3, (−2/−3) lies 0.11 eV below the conduction-band bottom."], "on_the_method": {"known_error": "This sort of defect wasn't checked systematically, but donors' levels deeper than 0.1 eV were 0.4 eV from measured ones on average, and anion vacancies' 0.6 eV; formation energies were 0.5 eV off for Schottky and Frenkel pairs, nearly all in halides, and a like calculation of neutral oxygen vacancies was 0.8 eV off."}}, "run_times": {"this_property": ["Our DFT code, r²SCAN single point (8 atoms, 4×4×4 k-mesh): 4 s on 4 vCPUs (AMD EPYC 9R45).", "Our DFT code, HSE06 single point with band energies (8 atoms, 5×5×5 k-mesh, bands at 2 k-points): 61 s on 16 vCPUs (AMD EPYC).", "Our DFT code, r²SCAN single point with band energies (8 atoms, 5×5×5 k-mesh, bands at 4 k-points): 8 s on 4 vCPUs (AMD EPYC).", "Our DFT code, r²SCAN DFPT Γ-point phonons, permittivity and Born charges with their ground state (8 atoms, 5×5×5 k-mesh, further k-points of its own for the field's response): 37 s on 16 vCPUs (AMD EPYC).", "pydefect, finite-size charge corrections, 32 runs: 2 to 3 s each on 4 vCPUs, summing to 65 s.", "Its runs, timed or not, include those on the perfect crystal, and any on an element, but not those behind its hull of competing phases."]}}